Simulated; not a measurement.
{"formula": "CaZrO3", "space_group": "Pnma", "property": "Seebeck coefficient against doping and temperature", "of": {"carriers": "holes"}, "method": {"name": "Boltzmann equation at a constant relaxation time, on HSE06's bands with spin–orbit coupling, as our own script fitted them to its levels and r²SCAN's", "program": "The DFT code and BoltzTraP2 26.3.1", "known_error": "In our only tests with gaps over 1 eV in r²SCAN, on three oxides and TiCoSb, whose gaps reach 2.2 eV, it fell short of all 14 measured coefficients, typically by a third. Our checks add no k-points between the lines that a note describes, so a value can occasionally be off by several times what they show, above all where many bands cross near an edge, as in a supercell."}, "notes": ["Each mass is that of one parabolic band with as many holes and the same conductivity or Seebeck coefficient.", "The values without an axis are for grains of all orientations side by side.", "While one sign of carrier conducts, the coefficient depends on how the relaxation time changes with energy, and not on its length. The second set of values has scattering in proportion to the density of states, which in doped crystals missed measurements by more, nearly always falling short, and sometimes had the wrong sign.", "Doping only moves the Fermi level in the static crystal's bands, which is crude at 10²¹ per cm³. Phonon drag and polarons are left out, and whether the crystal can be so doped or so heated isn't calculated.", "The remaining notes are on the crystal's structure and ground state.", "The gap in r²SCAN is typically 20 to 30% too narrow, by our tests."], "caution": "Some of these results are doubtful; see the notes after them.", "structure": {"cell": {"a": 5.77, "b": 8.013, "c": 5.579}, "sites": [["Ca", "4c", 0.0516, 0.25, 0.4861], ["Zr", "4a", 0, 0, 0], ["O", "4c", 0.4583, 0.25, 0.6079], ["O", "8d", 0.2002, 0.5573, 0.6976]], "relaxed_in": "r²SCAN", "starting_structure": "a measured one from the Crystallography Open Database"}, "values": {"net_doping_per_cm3": [1e+18, 1e+19, 1e+20, 1e+21], "seebeck_coefficient_microvolt_per_K": {"300 K": [652, 455, 271, 150], "600 K": [841, 643, 447, 265], "900 K": [913, 714, 517, 323]}, "seebeck_coefficient_with_scattering_by_density_of_states_microvolt_per_K": {"300 K": [542, 346, null, 5], "600 K": [699, 501, 304, 119], "900 K": [784, 586, 388, 198]}, "seebeck_coefficient_by_axis_microvolt_per_K": {"a": {"300 K": [null, null, null, 214], "600 K": [890, 692, 494, 301], "900 K": [946, 747, 549, 353]}, "b": {"300 K": [629, 432, 244, 116], "600 K": [815, 617, 421, 243], "900 K": [null, null, null, null]}, "c": {"300 K": [null, null, null, null], "600 K": [null, null, null, null], "900 K": [null, null, null, null]}}, "conductivity_over_relaxation_time_1e18_per_ohm_m_s": {"300 K": [0.014, 0.14, 1.3, 8.0], "600 K": [0.0059, 0.058, 0.58, 5.2], "900 K": [0.0043, 0.043, 0.42, null]}, "conductivity_over_relaxation_time_by_axis_1e18_per_ohm_m_s": {"a": {"300 K": [null, null, null, 4.8], "600 K": [0.0037, 0.037, 0.37, 3.6], "900 K": [0.0032, 0.032, 0.32, 3.2]}, "b": {"300 K": [0.031, 0.31, 2.8, 15], "600 K": [0.01, 0.1, 1.0, 8.6], "900 K": [null, null, null, null]}, "c": {"300 K": [null, null, null, null], "600 K": [null, null, null, null], "900 K": [null, null, null, null]}}, "fermi_level_below_the_valence_band_top_eV": {"300 K": [-0.12, -0.06, 0.0, 0.07], "600 K": [-0.36, -0.24, -0.12, 0.01], "900 K": [-0.62, -0.44, -0.26, -0.08]}, "conductivity_mass_in_electron_masses": {"300 K": [2.0, 2.0, 2.2, 3.5], "600 K": [4.8, 4.8, 4.9, 5.5], "900 K": [6.6, 6.6, 6.7, null]}, "seebeck_mass_in_electron_masses": {"300 K": [3.4, 3.4, 3.7, 6.1], "600 K": [7.4, 7.4, 7.5, 8.3], "900 K": [8.6, 8.6, 8.6, 8.8]}, "highest_power_factor_over_relaxation_time_1e10_W_per_m_K2_s": {"300 K": 18, "600 K": 36, "900 K": null}, "doping_at_that_power_factor_per_cm3": {"300 K": 1e+21, "600 K": 1e+21, "900 K": null}, "seebeck_coefficient_at_that_power_factor_microvolt_per_K": {"300 K": 150, "600 K": 265, "900 K": null}, "gap_of_these_bands_eV": 5.63}, "ground_state": {"method": "r²SCAN", "program": "dft", "energy_above_hull_meV_per_atom": 0, "magnetic_order": "none"}, "notes_on_the_results": {"notes": ["The bands are r²SCAN's, corrected by a fit to HSE06's own levels at 38 k-points. Near the edges the fit misses a point that is left out of it by about 6 meV, on average.", "The bands have a gap of 5.63 eV, against a gap of 4.57 eV in r²SCAN with spin–orbit coupling.", "Within 0.3 eV of their top, the valence bands have maxima at Γ (one valley), at Γ (one valley, 0.08 eV lower), at a point near k = (0.31, 0.29, 0.5) (4 valleys, 0.13 eV lower), at a point near k = (0.15, 0.5, 0.22) (2 valleys, 0.13 eV lower) and further off at other points. Here k is in the reciprocal axes of the conventional cell. Valleys with a barrier of under 15 meV between them count as one. Where two bands cross, the interpolation can make the crossing look like a valley.", "The sums count the calculated bands' states within 1.2 eV of the band edges, with BoltzTraP2's limit on the Fermi function's argument (fd._FD_XMAX) set to 60. For the second set, our script finds the mean squared velocity at each energy in bins of 0.005 meV, on up to eight randomly shifted k-meshes.", "BoltzTraP2 interpolated the bands from 514 k-points that symmetry leaves distinct, and misses further points near the edges by about 2 meV. The crystal's lattice planes lie up to 8.0 Å apart, so each k-point near a band edge was put on a line of 12 across the zone, at right angles to those planes. As a check, the sums were repeated with lines of half as many, and with a Fourier series that is smoother from one line to the next, each time with other random shifts. That changes the given tables of Seebeck coefficients and conductivities by 5% or less, with a coefficient's size taken as at least 86 μV/K and at most 500. Any that it changes by over 5%, or doesn't give, is null, as is an axis's coefficient wherever its conductivity is. So is any mass or power factor that rests on one, or itself changes by over 10%, or whose best doping isn't settled.", "The highest power factor is sought among the dopings of 10¹⁷ to 10²¹ per cm³ that give the coefficient the carriers' own sign, and leave the Fermi level within 0.5 eV of the gap. At 300 and 600 K it is still rising at one of those limits.", "The remaining notes are on the crystal's structure and ground state.", "Learned potentials relaxed some other structures of this formula and put them higher, and DFT didn't calculate them, so one may still be lower."]}, "run_times": {"this_property": ["r²SCAN+SOC single point with band energies, 11 runs (20 atoms, 36 k-points): from 20 s (bands at 8 k-points) to 5.8 min (bands at 74 k-points) on 16 vCPUs, summing to 30 min.", "Gaussian-process model of a hybrid's correction to the bands, 3 runs: 1 to 2 s each on 4 vCPUs (Intel Xeon), summing to 5 s.", "HSE06+SOC single point with band energies, 3 runs (20 atoms, 18 k-points, light settings): from 6.4 min to 13 min (both of those: bands at 9 k-points) on 16 vCPUs, summing to 27 min.", "BoltzTraP2, band interpolation and Boltzmann transport, 3 runs (20 atoms, 22 bands): from 42 s (514 irreducible k-points) to 43 s (317 irreducible k-points) on 4 vCPUs (AMD EPYC), summing to 2.1 min.", "BoltzTraP2, band interpolation and search for valleys (20 atoms, 22 bands, 150 irreducible k-points): 4 s on 4 vCPUs (AMD EPYC).", "Together these used 15 vCPU-hours."]}}